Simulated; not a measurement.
{"formula": "Cs2AgAlCl6", "space_group": "P-3m1", "property": "relaxed structure and formation energy", "method": {"name": "r²SCAN+rVV10", "program": "dft"}, "notes": ["A learned potential took the relaxation's first steps, and DFT finished it. No distortion of lower symmetry was looked for, except any that an order of spins or orbitals brings, so the crystal may be unstable against one.", "The hull is built from a list of measured and predicted phases of these elements, in the same method. Most of those were relaxed by a learned potential and then loosely by DFT, which in a few left the potential's cell as it was.", "In our tests the cohesive energies of 22 transition metals missed by 0.4 eV per atom on average, and a compound carries its elements' errors in proportion.", "The formation energy is relative to bcc Cs, fcc Ag, fcc Al and Cl₂ molecules.", "r²SCAN+rVV10 puts Cu's and Ag's filled d levels too high, so such a compound's gap is typically 1 to 2 eV too narrow, and can close."], "structure": {"cell": {"a": 7.08, "c": 6.44}, "sites": [["Cs", "2d", "1/3", "2/3", 0.2431], ["Ag", "1a", 0, 0, 0], ["Al", "1b", 0, 0, 0.5], ["Cl", "6i", 0.1578, 0.8422, 0.7073]], "relaxed_in": "r²SCAN+rVV10", "before_relaxation": {"source": "a calculated one from the Alexandria database", "space_group": "P-3m1", "cell": {"a": 7.369, "c": 6.718}, "sites": [["Cs", "2d", "1/3", "2/3", 0.2814], ["Ag", "1a", 0, 0, 0], ["Al", "1b", 0, 0, 0.5], ["Cl", "6i", 0.1511, 0.8489, 0.7041]]}}, "values": {"formation_energy_eV_per_atom": -1.873, "energy_above_hull_meV_per_atom": 20, "cohesive_energy_eV_per_atom": 3.51, "band_gap_eV": 4.02, "gap_is_direct": true, "least_direct_gap_eV": 4.02, "density_g_per_cm3": 3.64, "volume_Å3_per_atom": 27.96, "magnetic_order": "none", "dimensions_of_bonding": 3, "is_polar": false, "nearest_neighbours_Å": {"Al–Cl": 2.35, "Ag–Cl": 2.7, "Cs–Cl": 3.56}, "neighbours": {"Cs": "12 Cl (6 at 3.56, 3 at 3.68 and 3 at 4.07 Å) [CsCl₁₂ anticuboctahedron]", "Ag": "6 Cl at 2.70 Å [AgCl₆ octahedron, angles 77 to 103°]", "Al": "6 Cl at 2.35 Å [AlCl₆ octahedron]", "Cl": "1 Al at 2.35 Å, 1 Ag at 2.70 Å (Al–Cl–Ag 79°) and 4 Cs (2 at 3.56, 1 at 3.68 and 1 at 4.07 Å)"}, "shortest_distances_of_other_pairs_Å": {"Ag–Al": 3.22}, "lowest_mixture_of_other_formulas": [{"formula": "CsAlCl4", "space_group": "Pnma", "share_of_atoms": 0.6, "formation_energy_eV_per_atom": -2.144, "structure_is_from": "the Materials Project"}, {"formula": "CsAgCl2", "space_group": "Cmcm", "share_of_atoms": 0.4, "formation_energy_eV_per_atom": -1.518, "structure_is_from": "the Materials Project"}], "energy_above_that_mixture_meV_per_atom": 20}, "notes_on_the_results": {"notes": ["Through its 6 Cl, Ag shares faces with 2 Al. Through its 6 Cl, Al shares faces with 2 Ag. That count leaves out Cs.", "Another structure of this formula, one from the Materials Project in space group Fm-3m, lies 16 meV per atom below the crystal. That structure has a formation energy of −1.889 eV per atom and 26.1 Å³ per atom, and is listed with 10 atoms in its primitive cell. On its own mesh of k-points, that structure's gap is 2.8 eV in r²SCAN+rVV10.", "No moments survive from a start with parallel spins.", "The band gap is direct, at Γ. The valence bands are as high at M, to within 0.01 eV."], "on_the_method": {"known_error": "On compounds with a large volume per atom in our tests, it missed measured formation enthalpies by 0.06 eV per atom and volumes by 1.7% on average. Its competing phases and elements may have used any of our builds. Put on one zero, their energies agreed within 0.13 meV per atom in nine of ten, but about one magnetic run in fifty ended in another state."}}, "run_times": {"relaxation_and_ground_state": ["The learned potential PET-MAD, first guess at the structure, which DFT may not use (10 atoms): 13 s on 4 vCPUs (AMD EPYC).", "r²SCAN+rVV10 single point, 2 runs (10 atoms): 12 s (48 k-points, spin-polarised) and 18 s (162 k-points) on 4 vCPUs (Intel Xeon).", "r²SCAN+rVV10 relaxation (10 atoms, 48 k-points, 7 steps): 33 s on 4 vCPUs (Intel Xeon).", "r²SCAN+rVV10 single point with band energies, 2 runs (10 atoms, 48 k-points): 13 s (bands at 8 k-points) and 18 s (bands at 39 k-points) on 4 vCPUs (Intel Xeon).", "Together these used 7.1 vCPU-minutes."]}}